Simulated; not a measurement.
{"formula": "Ag2HgGeSe2S2", "space_group": "Fmm2", "property": "Bader charges", "method": {"name": "r²SCAN+rVV10, with Bader's analysis of the density", "program": "our DFT code", "known_error": "In our tests on over 100 crystals, our DFT code's and VASP's mean charges of an element differed by 0.01 e in the median, and by about 0.3 e at most, in perchlorates, where our DFT code's match a calculation with all the electrons."}, "notes": ["A Bader charge is not an oxidation state: in a salt it's usually smaller, and in an alloy it also counts how the atoms share the space.", "Our own script averages the atoms' charges, and gives any maximum of the density on a bond between two like atoms of a non-metal or metalloid to those atoms.", "The values leave out spin–orbit coupling.", "The remaining notes are on the crystal's structure and ground state.", "The ground state's two gaps alone don't show whether spin–orbit coupling has inverted the bands.", "r²SCAN+rVV10 puts Cu's and Ag's filled d levels too high, so such a compound's gap is typically 0.6 to 1.1 eV too narrow, and can close."], "structure": {"cell": {"a": 8.002, "b": 8.258, "c": 11.813}, "sites": [["Ag", "8b", 0.25, 0.25, 0], ["Hg", "4a", 0, 0, 0.2386], ["Ge", "4a", 0, 0, 0.731], ["Se", "8c", 0, 0.2259, 0.855], ["S", "8d", 0.2242, 0, 0.6176]], "relaxed_in": "r²SCAN+rVV10", "starting_structure": "a calculated one from the Open Quantum Materials Database"}, "values": {"mean_charges_e": {"Ag": 0.39, "Hg": 0.52, "Ge": 1.22, "Se": -0.54, "S": -0.72}, "mean_basin_volumes_Å3": {"Ag": 22.5, "Hg": 25.9, "Ge": 14.7, "Se": 29.2, "S": 25.6}}, "ground_state": {"method": "r²SCAN+rVV10", "program": "our DFT code", "energy_above_hull_meV_per_atom": 26, "magnetic_order": "none"}, "run_times": {"this_property": ["Our DFT code, r²SCAN+rVV10 single point with Bader charges (8 atoms, 200 k-points): 19 s on 4 vCPUs (AMD EPYC)."]}}